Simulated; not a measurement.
{"formula": "CaGaN", "space_group": "P4/nmm", "property": "relaxed structure and formation energy", "method": {"name": "r²SCAN", "program": "dft", "known_error": "On compounds other than oxides and halides in our tests, it missed measured formation enthalpies by 0.06 eV per atom and volumes by 1.6% on average. Its competing phases and elements may have used any of our builds. Put on one zero, their energies agreed within 0.13 meV per atom in nine of ten, but about one magnetic run in fifty ended in another state."}, "notes": ["A learned potential took the relaxation's first steps, and DFT finished it. No distortion of lower symmetry was looked for, except any that an order of spins or orbitals brings, so the crystal may be unstable against one.", "The hull is built from a list of measured and predicted phases of these elements, in the same method. Most of those were relaxed by a learned potential and then loosely by DFT, which in a few left the potential's cell as it was.", "The states at the Fermi level are averaged over about 0.1 eV.", "The formation energy is relative to fcc Ca, α-Ga and N₂ molecules.", "Our list of phases has no other structure of this formula, so none was compared."], "structure": {"origin_choice": 2, "cell": {"a": 3.562, "c": 7.503}, "sites": [["Ca", "2c", 0.25, 0.25, 0.1488], ["Ga", "2c", 0.25, 0.25, 0.5822], ["N", "2c", 0.25, 0.25, 0.8276]], "relaxed_in": "r²SCAN", "before_relaxation": {"source": "a measured one from the Crystallography Open Database", "space_group": "P4/nmm", "origin_choice": 2, "cell": {"a": 3.57, "c": 7.558}, "sites": [["Ca", "2c", 0.25, 0.25, 0.1503], ["Ga", "2c", 0.25, 0.25, 0.5839], ["N", "2c", 0.25, 0.25, 0.83]]}}, "values": {"formation_energy_eV_per_atom": -0.861, "energy_above_hull_meV_per_atom": 0, "cohesive_energy_eV_per_atom": 4.1, "band_gap_eV": 0.0, "states_at_fermi_level_per_eV_per_atom": 0.14, "unenhanced_sommerfeld_coefficient_mJ_per_K2_per_mol_of_atoms": 0.33, "density_g_per_cm3": 4.32, "volume_Å3_per_atom": 15.87, "magnetic_order": "none", "dimensions_of_bonding": 3, "is_polar": false, "nearest_neighbours_Å": {"Ga–N": 1.84, "Ca–N": 2.41}, "neighbours": {"Ca": "5 N (1 at 2.41 and 4 at 2.52 Å) and 5 Ga (4 at 3.23 and 1 at 3.25 Å) [CaN₅ square pyramid]", "Ga": "1 N at 1.84 Å, 4 Ga at 2.80 Å and 5 Ca (4 at 3.23 and 1 at 3.25 Å)", "N": "1 Ga at 1.84 Å and 5 Ca (1 at 2.41 and 4 at 2.52 Å) [NGaCa₅ octahedron, angles 86 to 94°]"}, "shortest_distances_of_other_pairs_Å": {"Ca–Ca": 3.37}, "lowest_mixture_of_other_formulas": [{"formula": "Ca3Ga2N4", "space_group": "C2/c", "share_of_atoms": 0.75, "formation_energy_eV_per_atom": -0.932, "structure_is_from": "the Materials Project"}, {"formula": "CaGa2", "space_group": "P6_3/mmc", "share_of_atoms": 0.25, "formation_energy_eV_per_atom": -0.601, "structure_is_from": "the Materials Project"}], "energy_above_that_mixture_meV_per_atom": -12}, "measured": ["Measured at an unlisted temperature: a = 3.570 Å and c = 7.558 Å (Verdier et al., Acta Crystallographica B 30, 226, 1974; COD 2106735). The relaxed volume is 1.2% smaller. In the measured cell, the relaxed fractional coordinates put every atom within 0.02 Å of its measured place.", "Measured on CaGaN (phase not stated): density 4.268 g/cm³ (tetragonal, X-ray density).", "Measured: volume 16.05 Å³/atom (diffraction)."], "notes_on_the_results": {"notes": ["Through its 5 N, Ca shares edges with 8 Ca, and corners with 4 Ca (Ca–N–Ca 172°). That count leaves out Ga.", "The relaxed crystal is itself among the listed phases, one from the Materials Project, and the Materials Project or the COD lists a sample in its space group.", "No moments survive from a start with parallel spins."]}, "run_times": {"relaxation_and_ground_state": ["r²SCAN single point, 4 runs (6 atoms): from 8 s (100 k-points, spin-polarised) to 10 s (384 k-points, spin-polarised, light settings) on 4 vCPUs (AMD EPYC), summing to 37 s.", "r²SCAN relaxation (6 atoms, 384 k-points, 6 steps): 18 s on 4 vCPUs (AMD EPYC).", "r²SCAN single point with band energies (6 atoms, 486 k-points, bands at 214 k-points): 19 s on 4 vCPUs (AMD EPYC).", "Together these used 4.9 vCPU-minutes."]}}